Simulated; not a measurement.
{"formula": "CeRh2P2", "space_group": "P4/nmm", "property": "surface energy and work function", "of": {"face": "(1 1 2)", "termination": "Rh, with P at 0.13 Å beneath it as cut"}, "method": {"name": "r²SCAN on a slab", "program": "dft", "known_error": "In our r²SCAN tests on four faces of Fe and Ni, work functions were 0.25 to 1.0 eV too low, and Fe's mean surface energy matched measurement; other magnets' are untested."}, "notes": ["The slab was started in the crystal's magnetic order, and no other was tried at the face.", "Its f electrons can settle in other orbitals than the crystal's, which isn't checked directly. In our tests that moved a metal's surface energy by about 0.1 J/m², and made an oxide's far too high.", "The surface stress is rough: in our test on one face of a metal, it went from 0.8 to 1.9 N/m with the mesh and the thickness.", "The moments are sizes, for each element's outermost atoms, however deep those lie. Each is within a sphere whose radius is about 0.4 of its atom's shortest bond, so a change in that bond at the face changes the value by that alone.", "The cut breaks 15.2 Ce–Rh (3.21 to 3.34 Å), 12.2 Ce–P (3.10 to 3.17 Å), 12.2 Rh–P (2.34 to 2.46 Å) and 3.0 Rh–Rh (2.96 Å) bonds per nm², for the two new faces together.", "The slab is bare and stoichiometric. A learned potential (PET-OMat) chose its cut and starting positions, from which r²SCAN relaxed it. A reconstruction may have been missed, and no other thickness was tried.", "The remaining notes are on the crystal's structure and ground state.", "r²SCAN leaves the 4f electron of trivalent Ce at the Fermi level, which can make an insulator a metal. A partly filled 4f shell has several states in r²SCAN, and a calculation can end in one that is up to 0.1 eV per atom above the lowest.", "r²SCAN can give a metal moments that are too large, or that the real one lacks, and can choose the wrong order."], "caution": "Some of these results are doubtful; see the notes after them.", "values": {"surface_energy_J_per_m2": 1.07, "work_function_eV": 3.9, "tensile_surface_stress_averaged_over_directions_N_per_m": 2.2, "outer_atoms_move_out_from_slab_middle_A": {"Rh": -0.65}, "moment_within_spheres_of_topmost_atoms_μB": {"Ce": 0.92}, "their_moment_within_spheres_in_the_crystal_μB": {"Ce": 0.75}}, "structure": {"origin_choice": 2, "cell": {"a": 4.172, "c": 9.455}, "sites": [["Ce", "2c", 0.25, 0.25, 0.2578], ["Rh", "2a", 0.75, 0.25, 0], ["Rh", "2c", 0.25, 0.25, 0.611], ["P", "2b", 0.75, 0.25, 0.5], ["P", "2c", 0.25, 0.25, 0.8621]], "relaxed_in": "r²SCAN", "starting_structure": "a calculated one from the Materials Project", "slab": {"atoms": 60, "thickness_A": 15.0, "surface_cell": {"a": 5.89, "b": 11.15, "gamma": 90.0}}}, "ground_state": {"method": "r²SCAN", "program": "dft", "energy_above_hull_meV_per_atom": 0, "magnetic_order": "antiferromagnetic"}, "notes_on_the_results": {"notes": ["Those differ slightly, which adds to the error of any difference between the runs, and can by itself fail a check.", "Relaxing forms new P–P bonds of 2.21 Å.", "It moves P atoms by up to 1.1 Å, so the values are of a face that has rearranged, and may no longer end as it was cut.", "The remaining notes are on the crystal's structure and ground state.", "Learned potentials relaxed some other structures of this formula and put them higher, and DFT didn't calculate them, so one may still be lower.", "In its magnetic order, a distortion strains the crystal by up to 0.3%, which is averaged out in the structure that is given."]}, "run_times": {"this_property": ["The learned potential PET-OMat, first guess at the structure, which DFT may not use (20 atoms): 9 s on 4 vCPUs (AMD EPYC).", "The learned potential PET-OMat, screening and relaxations of candidate slabs, 4 runs: from 43 s (at most 96 atoms, 1 face) to 4.0 min (at most 125 atoms, 6 faces) on 16 vCPUs (AMD EPYC), summing to 8.4 min.", "r²SCAN relaxation in a fixed cell, 3 runs (spin-polarised, cell with vacuum): from 3.4 min (40 atoms, 49 k-points, 4 steps) to 10 min (60 atoms, 28 k-points, 8 steps) on 16 vCPUs (AMD EPYC), summing to 18 min.", "r²SCAN single point, 6 runs (spin-polarised): from 95 s (20 atoms, 700 k-points) to 12 min (60 atoms, 42 k-points, cell with vacuum) on 16 vCPUs (AMD EPYC), summing to 36 min.", "r²SCAN relaxation in a fixed cell, with its SCF unconverged (40 atoms, 49 k-points, spin-polarised, cell with vacuum): 35 min on 16 vCPUs (AMD EPYC).", "r²SCAN relaxation in a fixed cell (40 atoms, 49 k-points, spin-polarised, cell with vacuum, 4 steps): 93 min on 32 vCPUs (AMD EPYC).", "r²SCAN relaxation in a fixed cell (40 atoms, 49 k-points, spin-polarised, cell with vacuum, 5 steps): 50 min on 16 vCPUs (AMD EPYC).", "r²SCAN single point, with its SCF unconverged, 2 runs (40 atoms, 100 k-points, spin-polarised, cell with vacuum): 86 to 87 min each on 16 vCPUs (AMD EPYC).", "r²SCAN single point, 2 runs (40 atoms, 100 k-points, spin-polarised, cell with vacuum): 2.0 to 2.6 h each on 32 vCPUs (Intel Xeon).", "Together these used 284 vCPU-hours.", "These runs were for 5 cuts of its faces together."]}}